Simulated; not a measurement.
{"formula": "Sn3As2S6", "space_group": "P-3", "property": "band gap", "method": {"name": "HSE06, without phonons or spin–orbit coupling, but for the values that name the coupling", "program": "dft", "known_error": "In our tests on 27 semiconductors to which it gave under 1 eV, HSE06 missed the measured gap by 0.2 eV on average."}, "notes": ["HSE06's band edges were sought on its k-mesh, at points where the ground state's bands lie at or near their edges, and where its own levels pointed to a narrower gap. So a place that symmetry doesn't fix is usually taken from those bands, and is only rough.", "The change that spin–orbit coupling makes to the gap is from HSE06 made self-consistent with it.", "Coordinates of k are in the reciprocal axes of the conventional cell."], "values": {"band_gap_eV": 0.79, "gap_type": "indirect", "valence_top_at": "Γ", "conduction_bottom_at": "near k = (0.25, 0.33, 0)", "least_direct_gap_eV": 1.32, "least_direct_gap_at": "Γ", "band_gap_with_spin_orbit_eV": 0.76, "least_direct_gap_with_spin_orbit_eV": 1.27}, "structure": {"cell": {"a": 6.926, "c": 6.605}, "sites": [["Sn", "1a", 0, 0, 0], ["Sn", "2d", "1/3", "2/3", 0.4071], ["As", "2d", "1/3", "2/3", 0.9042], ["S", "6g", 0.0921, 0.3578, 0.7272]], "relaxed_in": "r²SCAN+rVV10", "starting_structure": "a calculated one from the Alexandria database"}, "ground_state": {"method": "r²SCAN+rVV10", "program": "dft", "energy_above_hull_meV_per_atom": 156, "band_gap_eV": 0.48, "band_gap_with_spin_orbit_eV": 0.45, "magnetic_order": "none"}, "run_times": {"this_property": ["HSE06 single point with band energies, 2 runs (11 atoms): 13 s (18 k-points, bands at 2 k-points) and 26 s (4×4×4 k-mesh, bands at 3 k-points) on 16 vCPUs (AMD EPYC).", "HSE06+SOC single point with band energies (11 atoms, 18 k-points, bands at 2 k-points): 1.7 min on 16 vCPUs (AMD EPYC).", "Together these used 37 vCPU-minutes."]}}